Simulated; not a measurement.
{"film": "amorphous In–Ga–Zn oxide (In:Ga:Zn = 2:1:1)", "defect": "none", "method": "Plane-wave PAW DFT in VASP 6.6.1, with the potentials In_d, Ga_d_GW, Zn, O and H, at 450 eV, in a periodic amorphous cell of about 72 metal atoms, made self-consistent at the one k-point (¼, ¼, ¼). Each run begins with a rough one in PBEsol, which in a charged cell gives a BRMIX warning, as it starts from neutral atoms. Every run is a single point at a structure that r²SCAN relaxed in our DFT code, in a cell that a learned potential had quenched. The O K edge is the absorption of X-rays by one O's 1s electron, in the dipole approximation, as the mean of three polarisations. The cell is made self-consistent, without spin, with a whole 1s electron or half of one taken from that O and from the cell, in the meta-GGA r²SCAN or LAK. With that density held, the empty levels are found at four special k-points. A line's energy is its level, plus the cost in total energy of the whole hole in the same functional, plus one constant for each method, which puts crystalline ZnO's highest peak at 537.6 eV, the median of seven published spectra, which span 1.1 eV. Lines are Gaussians, 1 eV wide at half height, and there are no vibrations or excitations of a second electron. Everything is for 528 to 548 eV. The edge is where the cross-section first reaches 0.25 Mb, the mean energy is weighted by it, and a peak is a maximum that stands out by 3% of the highest. An initial-state shift is the depth of r²SCAN's 1s level with no hole, less the mean in the perfect cell. The O were drawn at random. In, Ga and Zn count as bonded to O within 2.65, 2.35 and 2.5 Å, and to H within 2.45, 2.2 and 2.25, and H to O within 1.3.", "film's_making": "The film is modelled by 8 cubic, periodic and stoichiometric cells of 171 atoms, with no surface and no hydrogen of their own. A learned potential cooled each from a melt, at 10 K/ps from 1,900 to 700 K, at no pressure. r²SCAN relaxed the cells to zero pressure, though a cube keeps a shear stress of about 1 GPa, and aged them: it put a vacancy (neutral, and +2) or a proton at each O, or a hydride beside each metal atom, relaxed, undid that and relaxed again, and kept any form that was over 0.04 eV lower with no O–O or metal–metal bond. A wider search can still find lower ones. A sputtered or ALD film isn't made so, and its structure may differ.", "known_errors": "At three sites in r²SCAN with a whole hole, a 3×3×3 mesh in place of the four k-points changed the cross-section by 1% on average, and moved the edge and peaks by at most 0.1 eV, though a faint peak can come or go. No larger cell was tried, and no second code has repeated a spectrum.", "lab_check": "Six measured peaks of crystalline β-Ga₂O₃, In₂O₃ and Mg(OH)₂ were compared with our nearest ones. On the scale that we had fixed beforehand, from the highest peaks of ZnO and MgO, r²SCAN's with a whole hole were 1.0 eV off on average, or 30% of the peaks' spacing, which misses our bar of 15%. That matched different peaks of MgO, so after seeing the spectra we set the scale here on ZnO alone. On it the miss is 0.5 eV (15%) with a whole hole in either functional, which is no fresh test. Half a hole does as well on the oxides, but gives no separate first peak in the hydroxide. The heights weren't checked, and we found no measured spectrum of a film like these or of a defect.", "series": "O K edges: perfect cells of amorphous In–Ga–Zn oxide (In:Ga:Zn = 2:1:1)", "cell": {"name": "cell 4", "atoms": "In36 Ga18 Zn18 O99", "side_Å": 13.0, "film's_density_g/cm³": 6.1}, "atoms": [{"O": "atom 75", "neighbours_(and_how_many_O_each_metal_has)": "In at 2.03 Å (6 O), In at 2.06 Å (5 O), In at 2.16 Å (6 O)", "initial-state_shift_in_r²SCAN_eV": -0.43, "cross-section_in_Mb_at_every_0.5_eV_from_528_eV": {"r²SCAN, whole hole": "0.00 0.00 0.00 0.00 0.03 0.08 0.18 0.35 0.59 0.78 0.81 0.71 0.62 0.61 0.69 0.73 0.70 0.65 0.60 0.63 0.68 0.70 0.68 0.64 0.59 0.55 0.50 0.44 0.40 0.39 0.37 0.34 0.33 0.34 0.34 0.30 0.26 0.26 0.26 0.28 0.30"}, "peaks_in_eV_(and_Mb)": {"r²SCAN, whole hole": "532.8 (0.82), 535.4 (0.74), 538.4 (0.70)", "r²SCAN, half a hole": "533.2 (0.82), 535.3 (0.79), 538.0 (0.88)", "LAK, whole hole": "532.8 (0.79), 535.3 (0.72), 538.3 (0.66)"}, "edge_eV": {"r²SCAN, whole hole": 531.23, "r²SCAN, half a hole": 531.11, "LAK, whole hole": 531.21}, "mean_energy_eV": {"r²SCAN, whole hole": 538.17, "r²SCAN, half a hole": 538.33, "LAK, whole hole": 538.13}}, {"O": "atom 167", "neighbours_(and_how_many_O_each_metal_has)": "In at 2.11 Å (5 O), In at 2.12 Å (6 O), In at 2.21 Å (5 O), In at 2.32 Å (6 O)", "initial-state_shift_in_r²SCAN_eV": 0.2, "cross-section_in_Mb_at_every_0.5_eV_from_528_eV": {"r²SCAN, whole hole": "0.00 0.00 0.00 0.00 0.00 0.02 0.07 0.23 0.52 0.87 1.04 0.99 0.78 0.66 0.65 0.63 0.67 0.67 0.62 0.58 0.57 0.59 0.62 0.68 0.74 0.73 0.63 0.52 0.43 0.37 0.31 0.27 0.25 0.24 0.24 0.25 0.29 0.32 0.31 0.30 0.35"}, "peaks_in_eV_(and_Mb)": {"r²SCAN, whole hole": "533.1 (1.05), 536.2 (0.68), 540.1 (0.74)", "r²SCAN, half a hole": "533.3 (1.16), 535.8 (0.82), 540.2 (0.96)", "LAK, whole hole": "533.0 (1.01), 540.2 (0.71)"}, "edge_eV": {"r²SCAN, whole hole": 531.55, "r²SCAN, half a hole": 531.4, "LAK, whole hole": 531.51}, "mean_energy_eV": {"r²SCAN, whole hole": 538.14, "r²SCAN, half a hole": 538.28, "LAK, whole hole": 538.14}}, {"O": "atom 162", "neighbours_(and_how_many_O_each_metal_has)": "Ga at 1.92 Å (5 O), In at 2.08 Å (6 O), In at 2.11 Å (6 O)", "initial-state_shift_in_r²SCAN_eV": -0.63, "cross-section_in_Mb_at_every_0.5_eV_from_528_eV": {"r²SCAN, whole hole": "0.00 0.00 0.00 0.00 0.03 0.09 0.19 0.28 0.38 0.56 0.79 0.89 0.79 0.75 0.64 0.50 0.41 0.40 0.50 0.65 0.74 0.80 0.79 0.76 0.78 0.76 0.69 0.61 0.50 0.39 0.33 0.32 0.35 0.43 0.46 0.39 0.36 0.36 0.37 0.38 0.36"}, "peaks_in_eV_(and_Mb)": {"r²SCAN, whole hole": "533.4 (0.89), 538.6 (0.81), 544.8 (0.47)", "r²SCAN, half a hole": "533.2 (0.88), 534.5 (0.84), 540.1 (0.97), 544.5 (0.55)", "LAK, whole hole": "533.4 (0.86), 538.6 (0.77), 540.2 (0.75), 544.8 (0.47)"}, "edge_eV": {"r²SCAN, whole hole": 531.33, "r²SCAN, half a hole": 531.28, "LAK, whole hole": 531.34}, "mean_energy_eV": {"r²SCAN, whole hole": 538.78, "r²SCAN, half a hole": 538.95, "LAK, whole hole": 538.78}}, {"O": "atom 126", "neighbours_(and_how_many_O_each_metal_has)": "Zn at 2.03 Å (4 O), Zn at 2.03 Å (4 O), In at 2.13 Å (6 O), In at 2.25 Å (6 O)", "initial-state_shift_in_r²SCAN_eV": -0.22, "cross-section_in_Mb_at_every_0.5_eV_from_528_eV": {"r²SCAN, whole hole": "0.00 0.00 0.00 0.00 0.01 0.03 0.07 0.15 0.31 0.53 0.81 0.95 0.78 0.70 0.85 0.96 0.92 0.85 0.90 0.95 0.82 0.68 0.65 0.63 0.56 0.50 0.44 0.40 0.35 0.28 0.23 0.22 0.23 0.25 0.27 0.27 0.30 0.35 0.37 0.36 0.33"}, "peaks_in_eV_(and_Mb)": {"r²SCAN, whole hole": "533.4 (0.95), 535.5 (0.96), 537.4 (0.95), 547.1 (0.37)", "r²SCAN, half a hole": "533.3 (0.87), 537.2 (1.18), 546.7 (0.42)", "LAK, whole hole": "533.4 (0.91), 535.3 (0.92), 537.4 (0.93), 547.0 (0.36)"}, "edge_eV": {"r²SCAN, whole hole": 531.84, "r²SCAN, half a hole": 531.69, "LAK, whole hole": 531.79}, "mean_energy_eV": {"r²SCAN, whole hole": 538.17, "r²SCAN, half a hole": 538.39, "LAK, whole hole": 538.13}}, {"O": "atom 98", "neighbours_(and_how_many_O_each_metal_has)": "Zn at 1.96 Å (4 O), In at 2.10 Å (6 O), In at 2.12 Å (5 O), In at 2.30 Å (6 O)", "initial-state_shift_in_r²SCAN_eV": -0.26, "cross-section_in_Mb_at_every_0.5_eV_from_528_eV": {"r²SCAN, whole hole": "0.00 0.00 0.00 0.00 0.01 0.02 0.07 0.16 0.29 0.55 0.87 0.98 0.80 0.61 0.53 0.59 0.67 0.71 0.78 0.87 0.85 0.77 0.73 0.73 0.71 0.62 0.54 0.47 0.43 0.41 0.42 0.42 0.38 0.32 0.30 0.32 0.31 0.31 0.32 0.34 0.32"}, "peaks_in_eV_(and_Mb)": {"r²SCAN, whole hole": "533.4 (0.98), 537.6 (0.88)", "r²SCAN, half a hole": "533.4 (0.97), 537.5 (0.95), 539.4 (0.98), 547.2 (0.40)", "LAK, whole hole": "533.3 (0.95), 537.5 (0.84)"}, "edge_eV": {"r²SCAN, whole hole": 531.87, "r²SCAN, half a hole": 531.71, "LAK, whole hole": 531.86}, "mean_energy_eV": {"r²SCAN, whole hole": 538.59, "r²SCAN, half a hole": 538.81, "LAK, whole hole": 538.57}}, {"O": "atom 143", "neighbours_(and_how_many_O_each_metal_has)": "Ga at 1.82 Å (4 O), In at 2.19 Å (6 O), In at 2.34 Å (6 O), In at 2.35 Å (5 O)", "initial-state_shift_in_r²SCAN_eV": -0.29, "cross-section_in_Mb_at_every_0.5_eV_from_528_eV": {"r²SCAN, whole hole": "0.00 0.00 0.00 0.00 0.00 0.02 0.05 0.11 0.22 0.47 0.74 0.88 0.91 0.90 0.95 1.01 0.88 0.72 0.63 0.56 0.54 0.53 0.56 0.59 0.62 0.69 0.70 0.64 0.54 0.42 0.36 0.33 0.33 0.33 0.33 0.31 0.29 0.30 0.33 0.36 0.36"}, "peaks_in_eV_(and_Mb)": {"r²SCAN, whole hole": "535.4 (1.01), 540.8 (0.71)", "r²SCAN, half a hole": "535.3 (1.15), 540.9 (0.85)", "LAK, whole hole": "535.4 (1.05), 540.9 (0.68)"}, "edge_eV": {"r²SCAN, whole hole": 532.08, "r²SCAN, half a hole": 531.96, "LAK, whole hole": 532.04}, "mean_energy_eV": {"r²SCAN, whole hole": 538.55, "r²SCAN, half a hole": 538.8, "LAK, whole hole": 538.55}}, {"O": "atom 129", "neighbours_(and_how_many_O_each_metal_has)": "In at 2.15 Å (5 O), In at 2.17 Å (6 O), In at 2.18 Å (6 O), In at 2.45 Å (6 O)", "initial-state_shift_in_r²SCAN_eV": -0.45, "cross-section_in_Mb_at_every_0.5_eV_from_528_eV": {"r²SCAN, whole hole": "0.00 0.00 0.00 0.00 0.01 0.04 0.11 0.26 0.51 0.87 1.08 0.94 0.75 0.68 0.60 0.56 0.56 0.56 0.61 0.73 0.83 0.86 0.76 0.60 0.47 0.43 0.40 0.35 0.33 0.37 0.41 0.40 0.38 0.38 0.39 0.39 0.39 0.40 0.38 0.35 0.35"}, "peaks_in_eV_(and_Mb)": {"r²SCAN, whole hole": "533.0 (1.08), 538.3 (0.86), 543.1 (0.41)", "r²SCAN, half a hole": "533.0 (1.09), 538.4 (1.02), 542.7 (0.48)", "LAK, whole hole": "533.0 (1.02), 538.4 (0.81), 543.1 (0.41)"}, "edge_eV": {"r²SCAN, whole hole": 531.47, "r²SCAN, half a hole": 531.36, "LAK, whole hole": 531.44}, "mean_energy_eV": {"r²SCAN, whole hole": 538.42, "r²SCAN, half a hole": 538.51, "LAK, whole hole": 538.41}}, {"O": "atom 105", "neighbours_(and_how_many_O_each_metal_has)": "Ga at 1.94 Å (4 O), Zn at 2.06 Å (5 O), In at 2.07 Å (6 O), In at 2.23 Å (5 O)", "initial-state_shift_in_r²SCAN_eV": 0.03, "cross-section_in_Mb_at_every_0.5_eV_from_528_eV": {"r²SCAN, whole hole": "0.00 0.00 0.00 0.00 0.00 0.01 0.04 0.11 0.28 0.52 0.66 0.75 0.77 0.69 0.64 0.71 0.77 0.76 0.79 0.82 0.79 0.76 0.83 0.89 0.87 0.78 0.62 0.49 0.44 0.40 0.37 0.37 0.38 0.37 0.36 0.34 0.33 0.36 0.35 0.33 0.31"}, "peaks_in_eV_(and_Mb)": {"r²SCAN, whole hole": "533.8 (0.78), 537.5 (0.82), 539.7 (0.89), 546.7 (0.36)", "r²SCAN, half a hole": "533.9 (0.83), 537.5 (0.91), 540.0 (1.19)", "LAK, whole hole": "533.8 (0.76), 537.4 (0.78), 539.8 (0.88)"}, "edge_eV": {"r²SCAN, whole hole": 531.94, "r²SCAN, half a hole": 531.76, "LAK, whole hole": 531.92}, "mean_energy_eV": {"r²SCAN, whole hole": 538.8, "r²SCAN, half a hole": 539.1, "LAK, whole hole": 538.82}}], "mean_spectrum_of_those_atoms": {"cross-section_in_Mb_at_every_0.5_eV_from_528_eV": {"r²SCAN, whole hole": "0.00 0.00 0.00 0.00 0.01 0.04 0.10 0.21 0.39 0.64 0.85 0.88 0.78 0.70 0.69 0.71 0.70 0.66 0.68 0.72 0.73 0.71 0.70 0.69 0.67 0.63 0.56 0.49 0.43 0.38 0.35 0.33 0.33 0.33 0.34 0.32 0.32 0.33 0.34 0.34 0.33", "r²SCAN, half a hole": "0.00 0.00 0.00 0.01 0.03 0.08 0.14 0.25 0.41 0.63 0.84 0.88 0.80 0.76 0.78 0.80 0.78 0.76 0.80 0.84 0.84 0.83 0.84 0.87 0.87 0.82 0.73 0.64 0.56 0.48 0.43 0.41 0.41 0.41 0.39 0.38 0.38 0.38 0.38 0.38 0.37", "LAK, whole hole": "0.00 0.00 0.00 0.00 0.01 0.04 0.11 0.21 0.39 0.64 0.82 0.86 0.77 0.70 0.70 0.70 0.67 0.64 0.65 0.69 0.69 0.67 0.67 0.66 0.64 0.61 0.55 0.48 0.42 0.38 0.35 0.33 0.32 0.33 0.33 0.32 0.31 0.33 0.33 0.33 0.33"}, "peaks_in_eV_(and_Mb)": {"r²SCAN, whole hole": "533.3 (0.89), 537.7 (0.73)", "r²SCAN, half a hole": "533.3 (0.89), 535.4 (0.80), 539.8 (0.88)", "LAK, whole hole": "533.3 (0.86), 537.7 (0.69)"}, "edge_eV": {"r²SCAN, whole hole": 531.65, "r²SCAN, half a hole": 531.52, "LAK, whole hole": 531.62}, "mean_energy_eV": {"r²SCAN, whole hole": 538.46, "r²SCAN, half a hole": 538.65, "LAK, whole hole": 538.45}}, "run_times": ["r²SCAN ground state, with core levels and field gradients, in VASP (171 atoms): 772 s on 16 vCPUs (AMD EPYC).", "r²SCAN single point with a core hole, and its absorption at that density, in VASP, 8 runs (171 atoms): 1,520 to 3,899 s each on 16 vCPUs (AMD EPYC, Intel Xeon).", "r²SCAN single point with half a core hole, and its absorption at that density, in VASP, 8 runs (171 atoms): 1,582 to 2,944 s each on 16 vCPUs (AMD EPYC, Intel Xeon).", "LAK single point with a core hole, and its absorption at that density, in VASP, 8 runs (171 atoms): 1,656 to 3,365 s each on 16 vCPUs (AMD EPYC, Intel Xeon).", "LAK ground state, with core levels and field gradients, in VASP (171 atoms): 632 s on 16 vCPUs (AMD EPYC)."]}